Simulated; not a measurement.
{"formula": "AcMg6In2", "space_group": "P4/mmm", "property": "orbital make-up of the electronic states", "method": {"name": "r²SCAN, with Löwdin's projections of the states", "program": "our DFT code", "known_error": "In our tests on 61 crystals, our DFT code and VASP agreed within 0.05 eV on a centre and 1 point on a share nine times in ten, but another choice of orbitals often changes a share by 10 to 60% of itself, and typically moves a centre by 0.1 eV, or by 0.3 for an early metal's d and 0.7 for a metal's p."}, "notes": ["Our DFT code projects the states on free atoms' orbitals, made orthogonal by Löwdin's method, and our own script averages over energy, so counts and shares are approximate.", "A shell's centre is the mean energy of the middle 80% of its filled states, over all its element's atoms, and its marks are the means around their 10% and 90% points. Its count includes its share of the bonds, so a formally empty shell has one too.", "Energies are from the Fermi level, and states are counted down to −12 eV, or −17 for Ac 6d, In 5s and In 5p. A shell may have gaps between its marks, so its centre is a mean and needn't be a level. Weight in a distant band can pull a mark far out, and the centre too.", "Densities of states are of both spins, and are converged to about 5%, except beside narrow peaks and in dips. Those at the Fermi level are averaged over about 0.1 eV, so beside a steep edge they take in its tail.", "The d shell of Ac is wide enough to take in part of the neighbours' states, so its weight in the filled states and at the Fermi level can be too high.", "The f shell of Ac is empty in the free atom, so its count is mixed in from other states, and its weight in the filled states and at the Fermi level depends much on the projection.", "These states are calculated without spin–orbit coupling, which would split In 5p."], "caution": "Some of these results are doubtful; see the notes after them.", "values": {"filled_shells": {"Ac 6d": {"electrons_per_atom": 2.4, "centre_eV": -1.97, "lower_mark_eV": -6.0, "upper_mark_eV": -0.3}, "Ac 5f": {"electrons_per_atom": 0.4, "centre_eV": -2.25, "lower_mark_eV": -5.7, "upper_mark_eV": -0.4}, "In 5s": {"electrons_per_atom": 1.3, "centre_eV": -5.8, "lower_mark_eV": -7.4, "upper_mark_eV": -2.1}, "In 5p": {"electrons_per_atom": 3.0, "centre_eV": -2.16, "lower_mark_eV": -5.3, "upper_mark_eV": -0.6}}, "states_at_the_fermi_level_per_eV_per_atom": 0.34, "mean_states_per_eV_per_atom_in_ranges_from_the_fermi_level": {"−1.5 to 0 eV": 0.49, "−0.3 to 0 eV": 0.39, "0 to 0.3 eV": 0.31, "0 to 1.5 eV": 0.46}, "shares_at_the_fermi_level_percent": {"Ac 6d": 25, "In 5p": 22, "In 5s": 4, "Ac 5f": 3, "the rest": 46}, "states_at_the_fermi_level_per_eV_per_atom_of_its_element": {"Ac 6d": 0.75, "Ac 5f": 0.089, "In 5s": 0.06, "In 5p": 0.34}}, "structure": {"cell": {"a": 4.694, "c": 10.481}, "sites": [["Ac", "1a", 0, 0, 0], ["Mg", "1b", 0, 0, 0.5], ["Mg", "1d", 0.5, 0.5, 0.5], ["Mg", "4i", 0, 0.5, 0.2985], ["In", "2h", 0.5, 0.5, 0.1362]], "relaxed_in": "r²SCAN", "starting_structure": "a calculated one from the Alexandria database"}, "ground_state": {"method": "r²SCAN", "program": "our DFT code", "energy_above_hull_meV_per_atom": 18, "magnetic_order": "none"}, "notes_on_the_results": {"notes": ["Within 1.5 eV of the Fermi level the density of states, per eV and atom and averaged over about 0.1 eV, is highest (0.62) at +1.15 eV. Within 1.5 eV of the Fermi level it is lowest (0.30) at +0.20 eV.", "The rest of the states lies in shells that aren't named, such as most elements' outer s, or in no orbital, as between the atoms. At the Fermi level it is so large that the named shells are a poor description. Most metals' empty p shells aren't projected on, so their neighbours' counts and shares take in part of that weight."]}, "run_times": {"this_property": ["Our DFT code, r²SCAN single point with density of states (9 atoms, 256 k-points, 1,372-point k-mesh for the density of states): 19 s on 16 vCPUs (Intel Xeon)."]}}